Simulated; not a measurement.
{"formula": "C20H19Br", "space_group": "Pc", "property": "electric field gradients and quadrupole couplings", "method": {"name": "r²SCAN+rVV10", "program": "dft", "known_error": "In our tests on 74 crystals, 83 quadrupole couplings of various elements lay typically 10% from the measured ones, and within 25% four times in five, though small ones can be far off."}, "notes": ["The gradients are for atoms at rest. Vzz is the tensor's principal value of largest size. A coupling is the size of eQVzz/h, for the isotope's tabulated quadrupole moment Q (Stone, IAEA, INDC(NDS)-0833, 2021). A site's number counts its element's sites in the structure's order.", "Our tests had no ²H. Where water or a CH₃, NH₃ or NH₄ group turns, a measured coupling is an average, and can be far smaller.", "The remaining notes are on the crystal's structure and ground state.", "In a crystal of molecules, the gap in r²SCAN+rVV10 was typically 35 to 45% narrower than by G₀W₀ in our tests."], "caution": "Some of these results are doubtful; see the notes after them.", "structure": {"cell": {"a": 5.882, "b": 15.719, "c": 9.314, "beta": 120.54}, "sites": [["C", "2a", 0, 0.0184, 0], ["C", "2a", -0.0049, 0.2654, 0.4173], ["C", "2a", 0.1017, 0.0976, 0.9531], ["C", "2a", 0.1904, 0.1325, 0.5705], ["C", "2a", 0.2082, 0.0475, 0.5867], ["C", "2a", 0.3156, 0.4384, 0.6739], ["C", "2a", 0.3417, 0.3865, 0.8021], ["C", "2a", 0.4754, 0.4276, 0.6056], ["C", "2a", 0.4873, 0.2133, 0.3196], ["C", "2a", 0.5257, 0.3209, 0.8594], ["C", "2a", 0.5267, 0.2912, 0.2647], ["C", "2a", 0.6584, 0.362, 0.6644], ["C", "2a", 0.6862, 0.3061, 0.7902], ["C", "2a", 0.6991, 0.1607, 0.4201], ["C", "2a", 0.7711, 0.1425, 0.0227], ["C", "2a", 0.7827, 0.3177, 0.3161], ["C", "2a", 0.872, 0.236, 0.8344], ["C", "2a", 0.8935, 0.0572, 0.1066], ["C", "2a", 0.9105, 0.1673, 0.9303], ["C", "2a", 0.9577, 0.1849, 0.4675], ["H", "2a", 0.0579, 0.0676, 0.2337], ["H", "2a", 0.1216, 0.0886, 0.8437], ["H", "2a", 0.1943, 0.2864, 0.458], ["H", "2a", 0.2177, 0.3961, 0.8558], ["H", "2a", 0.2985, 0.1132, 0.0584], ["H", "2a", 0.2894, 0.1939, 0.2855], ["H", "2a", 0.3735, 0.1682, 0.6394], ["H", "2a", 0.4033, 0.0217, 0.6735], ["H", "2a", 0.3596, 0.3315, 0.186], ["H", "2a", 0.4553, 0.4684, 0.5061], ["H", "2a", 0.5411, 0.2814, 0.9589], ["H", "2a", 0.5591, 0.1359, 0.9338], ["H", "2a", 0.6635, 0.1021, 0.4666], ["H", "2a", 0.7532, 0.0153, 0.1158], ["H", "2a", 0.7794, 0.3524, 0.6086], ["H", "2a", 0.7906, 0.1902, 0.1137], ["H", "2a", 0.8173, 0.3794, 0.2783], ["H", "2a", 0.8338, 0.0083, 0.3865], ["H", "2a", 0.9873, 0.2387, 0.7729], ["Br", "2a", 0.0464, 0.477, 0.0841]], "relaxed_in": "r²SCAN+rVV10", "starting_structure": "a measured one from the Crystallography Open Database"}, "values": {"sites": {"C1": {"Vzz_1e21_V_per_m2": -0.56, "asymmetry": 0.59}, "C2": {"Vzz_1e21_V_per_m2": 3.01, "asymmetry": 0.13}, "C3": {"Vzz_1e21_V_per_m2": -0.61, "asymmetry": 1.0}, "C4": {"Vzz_1e21_V_per_m2": 2.58, "asymmetry": 0.51}, "C5": {"Vzz_1e21_V_per_m2": 2.62, "asymmetry": 0.59}, "C6": {"Vzz_1e21_V_per_m2": -3.47, "asymmetry": 0.75}, "C7": {"Vzz_1e21_V_per_m2": 2.63, "asymmetry": 0.22}, "C8": {"Vzz_1e21_V_per_m2": 2.61, "asymmetry": 0.24}, "C9": {"Vzz_1e21_V_per_m2": 3.05, "asymmetry": 0.15}, "C10": {"Vzz_1e21_V_per_m2": 2.8, "asymmetry": 0.05}, "C11": {"Vzz_1e21_V_per_m2": 3.08, "asymmetry": 0.05}, "C12": {"Vzz_1e21_V_per_m2": 2.92, "asymmetry": 0.04}, "C13": {"Vzz_1e21_V_per_m2": 2.86, "asymmetry": 0.19}, "C14": {"Vzz_1e21_V_per_m2": 2.76, "asymmetry": 0.2}, "C15": {"Vzz_1e21_V_per_m2": 0.67, "asymmetry": 0.53}, "C16": {"Vzz_1e21_V_per_m2": 3.09, "asymmetry": 0.11}, "C17": {"Vzz_1e21_V_per_m2": 1.81, "asymmetry": 0.73}, "C18": {"Vzz_1e21_V_per_m2": 0.74, "asymmetry": 0.56}, "C19": {"Vzz_1e21_V_per_m2": 2.82, "asymmetry": 0.62}, "C20": {"Vzz_1e21_V_per_m2": 2.81, "asymmetry": 0.27}, "H1": {"Vzz_1e21_V_per_m2": 2.7, "asymmetry": 0.01, "isotope": "2H", "quadrupole_coupling_size_MHz": 0.187, "highest_NQR_line_MHz": 0.141}, "H2": {"Vzz_1e21_V_per_m2": 2.73, "asymmetry": 0.02, "isotope": "2H", "quadrupole_coupling_size_MHz": 0.189, "highest_NQR_line_MHz": 0.142}, "H3": {"Vzz_1e21_V_per_m2": 2.83, "asymmetry": 0.06, "isotope": "2H", "quadrupole_coupling_size_MHz": 0.196, "highest_NQR_line_MHz": 0.15}, "H4": {"Vzz_1e21_V_per_m2": 2.83, "asymmetry": 0.06, "isotope": "2H", "quadrupole_coupling_size_MHz": 0.196, "highest_NQR_line_MHz": 0.15}, "H5": {"Vzz_1e21_V_per_m2": 2.65, "asymmetry": 0.02, "isotope": "2H", "quadrupole_coupling_size_MHz": 0.183, "highest_NQR_line_MHz": 0.138}, "H6": {"Vzz_1e21_V_per_m2": 2.9, "asymmetry": 0.05, "isotope": "2H", "quadrupole_coupling_size_MHz": 0.2, "highest_NQR_line_MHz": 0.153}, "H7": {"Vzz_1e21_V_per_m2": 2.78, "asymmetry": 0.08, "isotope": "2H", "quadrupole_coupling_size_MHz": 0.192, "highest_NQR_line_MHz": 0.148}, "H8": {"Vzz_1e21_V_per_m2": 2.81, "asymmetry": 0.07, "isotope": "2H", "quadrupole_coupling_size_MHz": 0.194, "highest_NQR_line_MHz": 0.149}, "H9": {"Vzz_1e21_V_per_m2": 2.86, "asymmetry": 0.06, "isotope": "2H", "quadrupole_coupling_size_MHz": 0.197, "highest_NQR_line_MHz": 0.151}, "H10": {"Vzz_1e21_V_per_m2": 2.87, "asymmetry": 0.07, "isotope": "2H", "quadrupole_coupling_size_MHz": 0.199, "highest_NQR_line_MHz": 0.152}, "H11": {"Vzz_1e21_V_per_m2": 2.91, "asymmetry": 0.07, "isotope": "2H", "quadrupole_coupling_size_MHz": 0.201, "highest_NQR_line_MHz": 0.154}, "H12": {"Vzz_1e21_V_per_m2": 2.71, "asymmetry": 0.02, "isotope": "2H", "quadrupole_coupling_size_MHz": 0.187, "highest_NQR_line_MHz": 0.141}, "H13": {"Vzz_1e21_V_per_m2": 2.92, "asymmetry": 0.06, "isotope": "2H", "quadrupole_coupling_size_MHz": 0.202, "highest_NQR_line_MHz": 0.154}, "H14": {"Vzz_1e21_V_per_m2": 2.79, "asymmetry": 0.01, "isotope": "2H", "quadrupole_coupling_size_MHz": 0.193, "highest_NQR_line_MHz": 0.145}, "H15": {"Vzz_1e21_V_per_m2": 2.82, "asymmetry": 0.07, "isotope": "2H", "quadrupole_coupling_size_MHz": 0.195, "highest_NQR_line_MHz": 0.15}, "H16": {"Vzz_1e21_V_per_m2": 2.72, "asymmetry": 0.03, "isotope": "2H", "quadrupole_coupling_size_MHz": 0.188, "highest_NQR_line_MHz": 0.142}, "H17": {"Vzz_1e21_V_per_m2": 2.85, "asymmetry": 0.06, "isotope": "2H", "quadrupole_coupling_size_MHz": 0.197, "highest_NQR_line_MHz": 0.151}, "H18": {"Vzz_1e21_V_per_m2": 2.7, "asymmetry": 0.01, "isotope": "2H", "quadrupole_coupling_size_MHz": 0.187, "highest_NQR_line_MHz": 0.141}, "H19": {"Vzz_1e21_V_per_m2": 2.8, "asymmetry": 0.1, "isotope": "2H", "quadrupole_coupling_size_MHz": 0.194, "highest_NQR_line_MHz": 0.15}, "Br": {"Vzz_1e21_V_per_m2": 72.9, "asymmetry": 0.09, "Vzz_axis": "towards a neighbouring C", "isotope": "79Br", "quadrupole_coupling_size_MHz": 544, "highest_NQR_line_MHz": 272}}}, "ground_state": {"method": "r²SCAN+rVV10", "program": "dft", "energy_above_hull_meV_per_atom": 152, "magnetic_order": "none"}, "notes_on_the_results": {"notes": ["Among the atoms of Br, Vzz lies along 2 different directions.", "By Löwdin's projections, Br's p orbital along the axis of Vzz holds 1.21 electrons, and the two across it 1.94 each on average. These counts move charge from anions to cations, so they compare only between sites with like neighbours, and to about 0.03 electron. In our tests such counts followed large changes of a gradient, but not always those of about 10%.", "Where the asymmetry is near 1, Vzz's sign and axis say little.", "The remaining notes are on the crystal's structure and ground state.", "Its volume ends 6% smaller than in the measured structure from which it began. The calculation leaves out thermal and zero-point expansion."]}, "run_times": {"this_property": ["r²SCAN+rVV10 single point with electric field gradients (80 atoms, 56 k-points): 52 s on 16 vCPUs (Intel Xeon).", "r²SCAN+rVV10 single point (80 atoms, 56 k-points): 61 s on 16 vCPUs (Intel Xeon).", "Together these used 30 vCPU-minutes."]}}